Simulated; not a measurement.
{"formula": "Y2CoSn4", "space_group": "Amm2", "property": "electric field gradients and quadrupole couplings", "method": {"name": "r²SCAN", "program": "dft", "known_error": "In our tests on 74 crystals, none a known magnet or with a U, 83 quadrupole couplings lay typically 10% from the measured ones, but small ones can be far off, and in four salts with nearly degenerate d orbitals Fe's Mössbauer splittings were mostly 1.6 to 3 times too large."}, "notes": ["Spin–orbit coupling is left out, which can move the gradients at and beside Sn. In our tests it moved some heavy elements' by next to nothing, and Bi's in Bi₂Se₃ by over half.", "The gradients are those of the magnetic state, whose order, uneven filling of the orbitals or slight distortion can give a site a gradient or an asymmetry that the structure's symmetry forbids.", "The remaining notes are on the crystal's structure and ground state.", "r²SCAN puts the magnetic metals Cr, Fe and Co too low in energy beside many of their compounds, so one that has been made can seem unstable, most of all where that element is among its competing phases."], "caution": "Some of these results are doubtful; see the notes after them.", "structure": {"cell": {"a": 4.43, "b": 4.448, "c": 16.845}, "sites": [["Y", "2a", 0, 0, 0], ["Y", "2b", 0.5, 0, 0.2093], ["Co", "2a", 0, 0, 0.7963], ["Sn", "2a", 0, 0, 0.3622], ["Sn", "2a", 0, 0, 0.6519], ["Sn", "2b", 0.5, 0, 0.5368], ["Sn", "2b", 0.5, 0, 0.8614]], "relaxed_in": "r²SCAN", "starting_structure": "a guess, made by putting other elements into another crystal's structure, and relaxing or resizing it with learned potentials"}, "values": {"sites": null}, "ground_state": {"method": "r²SCAN", "program": "dft", "energy_above_hull_meV_per_atom": 50, "magnetic_order": "antiferromagnetic", "kind_of_order_is_decided_in_this_method": false}, "notes_on_the_results": {"notes": ["The gradients are for atoms at rest. Vzz is the tensor's principal value of largest size, in 10²¹ V/m², and η its asymmetry. C_Q is the size of eQVzz/h, for ⁵⁹Co, which has spin 7/2 and Q = +420 mb (Stone, IAEA, INDC(NDS)-0833, 2021). A site's number counts its element's sites in the structure's order. None is given as a value, since a gradient at Co didn't settle.", "The gradient at Co didn't settle, since its Vzz of about +0.74 changes by 0.24 on a coarser mesh of k-points.", "Vzz at other sites: Y1 +0.71 (with η = 0.98, so of unsure sign), Y2 +0.81, Sn1 +24.2, Sn2 +7.50, Sn3 −16.2 (with η = 0.90, so of unsure sign), Sn4 +25.7.", "At another element's site that isn't called unsure, a coarser mesh of k-points may change the gradient by up to a quarter, or by 0.04 × 10²¹ V/m² where it is small.", "The remaining notes are on the crystal's structure and ground state.", "The magnetic order is undecided, since the lowest states are too close to rank with confidence. Only some starts reach its moments, and DFT often gives such a metal moments that the real one lacks, so this one's may not be real."]}, "run_times": {"this_property": ["r²SCAN single point with electric field gradients, 2 runs (14 atoms, spin-polarised): 88 s (270 k-points) and 2.2 min (600 k-points) on 16 vCPUs (AMD EPYC)."]}}